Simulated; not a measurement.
{"formula": "Ba2Mg7", "space_group": "R-3m", "property": "Bader charges", "method": {"name": "r²SCAN, with Bader's analysis of the density", "program": "our DFT code", "known_error": "In our tests on over 100 crystals, our DFT code's and VASP's mean charges of an element differed by 0.01 e in the median, and by about 0.3 e at most, in perchlorates, where our DFT code's match a calculation with all the electrons."}, "notes": ["Sites are numbered by element in the order of the structure's list, and are given only where an element's atoms differ by 0.05 e or more.", "A Bader charge is not an oxidation state: in a salt it's usually smaller, and in an alloy it also counts how the atoms share the space.", "Our own script averages the atoms' charges, and gives any maximum of the density on a bond between two like atoms of a non-metal or metalloid to those atoms.", "Electrons between the atoms, as in an electride, count as an atom's unless the density has a maximum there."], "values": {"mean_charges_e": {"Ba": 1.0, "Mg": -0.29}, "charges_of_unlike_sites_e": {"Ba1": 0.93, "Ba2": 1.08, "Mg1": -0.29, "Mg2": -0.81, "Mg3": -0.62, "Mg4": 0.08, "Mg5": -0.19}, "mean_basin_volumes_Å3": {"Ba": 33.5, "Mg": 30.2}}, "structure": {"cell": {"a": 6.466, "c": 46.175}, "sites": [["Ba", "6c", 0, 0, 0.3483], ["Ba", "6c", 0, 0, 0.4466], ["Mg", "3a", 0, 0, 0], ["Mg", "6c", 0, 0, 0.1126], ["Mg", "6c", 0, 0, 0.2205], ["Mg", "9d", 0.5, 0, 0.5], ["Mg", "18h", 0.1673, 0.8327, 0.7249]], "relaxed_in": "r²SCAN", "starting_structure": "a calculated one from the Alexandria database"}, "ground_state": {"method": "r²SCAN", "program": "our DFT code", "energy_above_hull_meV_per_atom": 17, "magnetic_order": "none"}, "run_times": {"this_property": ["Our DFT code, r²SCAN single point with Bader charges (18 atoms, 200 k-points): 21 s on 16 vCPUs (AMD EPYC)."]}}